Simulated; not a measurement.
{"formula": "V", "space_group": "Im-3m", "property": "the elastic constants, and the bulk, shear and Young's moduli", "method": {"name": "small strains, starting from the crystal as relaxed in vdW-DF-cx", "program": "VASP 6.6.1", "run_in": "vdW-DF-cx", "as_run": ["VASP strained the relaxed crystal, in vdW-DF-cx."], "in_general": "The cell is strained slightly along each independent direction, its atoms are relaxed, and the elastic constants are read from the stresses, in the ground state's own method and magnetic order. The moduli are Hill's means for a dense polycrystal at 0 K. They say how a perfect crystal gives at first, and nothing of when it yields or breaks. Our DFT code, VASP or ABINIT gives the forces and stresses, and our own scripts fit the constants to them. Outside our DFT code they also relax the atoms, and they correct VASP's stress for its cutoff."}, "notes": ["VASP strained the relaxed crystal, in vdW-DF-cx."], "caution": "Some of these results are doubtful; see the notes after them.", "structure": {"cell": {"a": 2.962}, "sites": [["V", "2a", 0, 0, 0]], "relaxed_in": "vdW-DF-cx", "starting_structure": "a measured one from the Crystallography Open Database"}, "values": {"bulk_modulus_in_GPa": 194, "shear_modulus_in_GPa": 31, "Young's_modulus_in_GPa": 89}, "notes_on_the_results": {"notes": ["Elastic constants in GPa (atoms relaxed under strains of about 2%): C₁₁ = 284, C₁₂ = 149, C₄₄ = 17.6.", "A polycrystal, by Hill's mean: bulk modulus 194 GPa, shear modulus 31.3 GPa, Young's modulus 89.0 GPa, Poisson's ratio 0.42. The crystal is so anisotropic that the mean is only a rough guide, since Reuss's and Voigt's bounds put the shear modulus between 25.0 and 37.6 GPa."]}, "run_times": {"this_calculation": ["The learned potential PET-OMat, finite-difference Hessian to precondition DFT's relaxation, 2 runs (1 atom): 1 s each on 4 vCPUs (AMD EPYC).", "VASP, vdW-DF-cx relaxation in a fixed cell for the elastic constants, 2 runs (1 atom, 32×32×32 k-mesh, 1 step): 96 s to 2.1 min each on 16 vCPUs.", "Together these used 59 vCPU-minutes."]}}